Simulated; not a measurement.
{"formula": "BaMgAgGe2", "space_group": "I-4m2", "property": "plasma frequency and Fermi velocity", "method": {"name": "r²SCAN", "program": "Our DFT code and BoltzTraP2 26.3.1", "known_error": "In our tests on 28 metals, its plasma frequencies missed the measured ones by 13% in the median and were mostly too high, most of all in the magnets Fe and FeSn, at 1.7 and 2.6 times the measured."}, "notes": ["BoltzTraP2 interpolated the bands from 153 irreducible k-points. The sums over the Fermi surface are at 300 K, without spin–orbit coupling. The plasma frequency is Drude's, unscreened. All electrons are taken to have one mean free path λ, which isn't calculated. Correlations that make electrons heavier are left out."], "structure": {"cell": {"a": 4.586, "c": 11.243}, "sites": [["Ba", "2a", 0, 0, 0], ["Mg", "2c", 0, 0.5, 0.25], ["Ag", "2d", 0, 0.5, 0.75], ["Ge", "4e", 0, 0, 0.3865]], "relaxed_in": "r²SCAN", "starting_structure": "a calculated one from the Open Quantum Materials Database"}, "values": {"plasma_frequency_eV": 4.0, "rms_fermi_velocity_1e5_m_per_s": 7.4, "resistivity_times_mean_free_path_1e-16_ohm_m2": 23.1, "lowest_plasma_frequency_eV": 3.67, "highest_plasma_frequency_eV": 4.16, "resistivity_times_mean_free_path_along_best_axis_1e-16_ohm_m2": 22.2, "resistivity_times_mean_free_path_along_worst_axis_1e-16_ohm_m2": 25.2}, "ground_state": {"method": "r²SCAN", "program": "our DFT code", "energy_above_hull_meV_per_atom": 0, "magnetic_order": "none"}, "repeats": [{"of": "a sum over the Fermi surface", "report": ["Fermi surface at 300 K, on the structure that our DFT code relaxed, by BoltzTraP2 on VASP's bands in r²SCAN without spin–orbit coupling.", "The plasma frequency is 4.16 eV in the ab plane and 3.67 along c, with a root mean square of 4.00. The root-mean-square velocity is 7.41 × 10⁵ m/s. On its own k-mesh and at 300 K, this sum has 0.26 states per eV and atom at the Fermi level.", "With one mean free path for all electrons, the resistivity times that path is 22.2 × 10⁻¹⁶ Ω m² in the ab plane and 25.2 along c, with a harmonic mean of 23.1.", "Each run chooses its own uniform k-mesh, which here has 1,600 points, so part of any difference from another run may be the mesh's."], "run_times": {"this_calculation": ["BoltzTraP2, band interpolation and Boltzmann transport, 2 runs (5 atoms, 2 bands): 6 s (66 irreducible k-points) and 6 s (153 irreducible k-points) on 4 vCPUs (AMD EPYC)."]}}], "notes_on_the_results": {"notes": ["The plasma frequency is 4.16 eV in the ab plane and 3.67 along c, with a root mean square of 4.00. On their own k-mesh, these sums have 0.26 states per eV and atom at the Fermi level.", "The resistivity times λ is 22.2 × 10⁻¹⁶ Ω m² in the ab plane and 25.2 along c, with a harmonic mean of 23.1."]}, "run_times": {"this_property": ["Our DFT code, r²SCAN single point with band energies, 3 runs (5 atoms, 400 k-points): from 14 s (bands at 66 k-points) to 40 s (bands at 320 k-points) on 4 vCPUs (AMD EPYC), summing to 81 s.", "BoltzTraP2, band interpolation and Boltzmann transport, 2 runs (5 atoms, 2 bands): 5 s (66 irreducible k-points) and 5 s (153 irreducible k-points) on 4 vCPUs (AMD EPYC).", "Together these used 6.1 vCPU-minutes."]}}